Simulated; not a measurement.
{"formula": "WOCl4", "space_group": "I4", "property": "relaxed structure and ground state", "method": {"name": "vdW-DF2", "program": "VASP 6.6.1", "in_general": "The crystal is relaxed with density functional theory in VASP, a plane-wave PAW code, using vdW-DF2, a nonlocal van der Waals functional, with spin. DFT starts from a learned potential's guess (PET-MAD or PET-OMat) where that lies near the starting structure, and from the starting structure too where the guess goes far. A few collinear magnetic orders are tried wherever a moment survives, and the relaxation keeps the starting symmetry unless such an order lowers it. All this is at 0 K, for perfectly ordered crystals, without zero-point energy, spin–orbit coupling or a Hubbard U. VASP gives the energies, forces and stresses, and our own optimiser moves the atoms and the cell, with the stress corrected for the finite cutoff."}, "structure": {"cell": {"a": 8.679, "c": 4.006}, "sites": [["W", "2a", 0, 0, 0], ["O", "2a", 0, 0, 0.4405], ["Cl", "8c", 0.0675, 0.7405, 0.9252]], "relaxed_in": "vdW-DF2", "starting_structure": "a measured one from the Crystallography Open Database", "before_relaxation": {"space_group": "I4", "cell": {"a": 8.48, "c": 3.995}, "sites": [["W", "2a", 0, 0, 0], ["O", "2a", 0, 0, 0.455], ["Cl", "8c", 0.0669, 0.7416, 0.9211]]}}, "values": {"volume_Å3_per_atom": 25.15, "density_g_per_cm3": 3.76, "formation_energy_eV_per_atom": -1.502, "band_gap_eV": 1.75, "least_direct_gap_eV": 1.87, "magnetic_order": "none"}, "measured": ["Measured at an unlisted temperature: a = 8.480 Å and c = 3.995 Å (Hess and Hartung, Zeitschrift für anorganische und allgemeine Chemie 344, 157, 1966; COD 1537407). The relaxed volume is 5.0% larger. In the measured cell, the relaxed fractional coordinates put every atom within 0.06 Å of its measured place."], "notes_on_the_results": {"notes": ["Relaxed WOCl₄: space group I4, 6 atoms in the primitive cell, 25.15 Å³ per atom, 3.76 g/cm³", "Neighbours: W has 2 O at 1.76 and 2.24 Å and 4 Cl at 2.35 Å [WO₂Cl₄ octahedron, uneven bonds, angles 83 to 97°]. O has 2 W at 1.76 and 2.24 Å (180° apart). Cl has 1 W at 2.35 Å.", "The strongest bonds, judged by their lengths, form chains, and the shortest contact between those is Cl–Cl at 3.66 Å.", "Formation energy: −1.502 eV per atom, from bcc W (space group Im-3m), O₂ molecules and Cl₂ molecules.", "Magnetism: no moments survive from a start with parallel spins.", "Band gap (vdW-DF2): 1.75 eV, indirect, from a point near k = (0.08, 0.67, 0.07) to Γ. The least direct gap is 1.87 eV, at Γ. Here k is in the reciprocal axes of the conventional cell."]}, "run_times": {"this_calculation": ["VASP, vdW-DF2 single point (6 atoms, 24 k-points, spin-polarised, light settings): 30 s on 16 vCPUs (Intel Xeon).", "The learned potential PET-OMat, finite-difference Hessian to precondition DFT's relaxation, 2 runs (6 atoms): 11 to 12 s each on 4 vCPUs (AMD EPYC).", "VASP, vdW-DF2 relaxation, 2 runs (6 atoms): 1.8 min (160 k-points, 3 steps) and 1.9 min (24 k-points, 6 steps) on 16 vCPUs (Intel Xeon).", "VASP, vdW-DF2 single point with band energies (6 atoms, 81 k-points, bands at 99 k-points): 56 s on 16 vCPUs (Intel Xeon).", "Together these used 84 vCPU-minutes."]}}